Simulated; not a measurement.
{"title": "First ligand exchange, on amorphous SiO₂ with 4.1 OH per nm²: SiMe₃(OMe) binds at O–H and loses Me as CH₄", "sort": "first ligand exchange", "process": "Steps of this sort occur in an inhibitor's adsorption for area-selective deposition. These molecules and this surface are one of many combinations that were calculated for comparison, and need not be a working process.", "equation": "O–H* + SiMe₃(OMe) → O–SiMe₂(OMe)* + CH₄", "notation": "A star marks what is bound to the surface. Me is methyl and OMe is methoxo.", "surface": "amorphous SiO₂ with 4.1 OH per nm²", "molecules": ["SiMe₃(OMe), methoxytrimethylsilane", "CH₄, methane"], "series": [{"series": "on several surfaces: SiMe₃(OMe) binds at X–H and loses Me as CH₄", "what_changes": "the surface", "here": "amorphous SiO₂ with 4.1 OH per nm²"}, {"series": "on amorphous SiO₂ with 4.1 OH per nm²: a precursor of Si binds at O–H and loses Me as CH₄", "what_changes": "the rest of the precursor", "here": "SiMe₃(OMe)"}, {"series": "on amorphous SiO₂ with 4.1 OH per nm²: SiMe₃(OMe) binds at O–H and loses L as HL", "what_changes": "which ligand L reacts", "here": "Me"}], "method": {"slab": "The slab was cut from a glass that the learned potential PET-MAD-S 1.6 quenched from the melt, and that r²SCAN+rVV10 relaxed to zero stress. Its lower part is held, and the cut bonds there are capped with H or OH. That potential chose which silanols to condense, and annealed the top, and r²SCAN+rVV10 then chose among several forms. This is one patch of 1.5 nm² of one glass, whose sites differ from each other and from other patches'. It has strained small rings, and hollows about 5 Å deep. For this record DFT relaxed all but the 34 held atoms of the slab's 101 (Si₂₉H₁₂O₆₀), in a periodic cell of 12.05 by 12.04 Å at 91° (1.45 nm²) that is 27.5 Å high.", "dft": "Plane-wave PAW DFT in our DFT code, with a cutoff of 540 eV (around which the plane waves fade out), the Γ point alone, Gaussian smearing of 0.01 eV and a dipole correction. Each gas is one molecule in a box, at the same cutoff. Structures were converged on r²SCAN+rVV10's own forces, to 0.03 eV/Å unless a doubt says otherwise, by our optimiser, in which a learned potential only chooses the next point. Each energy is then a single point with a search for lower electronic states, magnetic ones included. The values in HSE06-D3(BJ), rev-vdW-DF2, RPBE and ωB97M-V are such single points on r²SCAN+rVV10's structures, and not those methods' own minima or saddles. RPBE has no dispersion term, so can put a state that dispersion binds, as it does a large adsorbed molecule, far too high.", "search": "Paths were searched with the potential PET-MAD (PET-MAD-S 1.6, learned from r²SCAN without spin), with D3(BJ) added. From 14 choices of reacting atoms it relaxed 224 poses with the bonds half made, tried to climb from 32 of them to saddles, and drove the bonds from 20 other starts, and found 51 paths, repeats included. The choices were of these sorts: at an OH bonded to one Si, with that group's own hydrogen; at an OH bonded to one Si, whose proton is passed on by an OH bonded to one Si. A second learned potential made 192 further searches for saddles and relaxed 200 poses of the adsorbed gas. The path that is given began as the second potential's proposal. 10 of the lowest paths were then tried in DFT. The record gives one that runs downhill from the gas if there is one, and otherwise the lowest, preferring those without side reactions. Each saddle has a negative curvature in DFT, and was followed down on both sides. A lower path, or another reaction altogether, may exist. Any barrier between the gas and the path's start wasn't searched for in DFT.", "clusters": "A value “on a cluster” is the slab's in ωB97M-V, plus the named method's less ωB97M-V's on C4H16O2Si2, which is cut from each structure around the reacting atoms, with H on its 3 cut bonds. A gas is its own cluster. Those runs are our DFT code's, all-electron and scalar-relativistic, with the functionals in x2c-TZVPPall with added diffuse functions, and with no counterpoise correction. CCSD(T) is on restricted Hartree–Fock orbitals, with a frozen core and frozen natural orbitals, in x2c-TZVPPall, and MP2 adds the step to x2c-QZVPPall with diffuse functions, without extrapolating. Whatever the cluster leaves out, such as most of a molecule's binding by dispersion, stays the hybrid's. As a test of the cut, the change from r²SCAN+rVV10 to ωB97M-V in the barrier differs by 0.00 eV between cluster and slab, or 0% of that value.", "zero_point_terms": "They are harmonic, from the vibrations of 17 atoms at and around the reacting bonds, with all the others held. Each is for r²SCAN+rVV10's own states, and needn't suit a method whose value is between others. None is given for a value whose free molecule isn't wholly among those atoms.", "warnings": "The optimiser's points go through the program's interface for dynamics, which can warn of a trajectory's energy whenever the search jumps to an unrelated structure. A real change of electronic state at a given structure shows against its single point, and is then listed as a doubt."}, "known_errors": ["This sort of step missed our check against measurements. Against 4 measured apparent activation energies, of silanes with silica's OH and of water with Al–CH₃, with zero-point terms added, r²SCAN+rVV10 was off by 0.27 eV on average (31% of their mean size), and too low in 2. On the same structures the error was 0.26 eV (30%) in HSE06-D3(BJ), 0.28 eV (33%) in rev-vdW-DF2, 0.48 eV (56%) in RPBE. Of 5 differences over 0.3 eV between those cases, r²SCAN+rVV10 had the right sign in 3, and was off by 0.45 eV (55%) on average. One reference was measured in supercritical CO₂, and one is our slope through two measured rates. No barrier of a metal precursor, or on a nitride, was checked. As a rough test of energies, one molecule's ligand exchanges in r²SCAN+rVV10 released this share of a whole cycle's measured heat, which includes the film's condensation: 72% for Al₂O₃.", "In 97 random steps of this kind, searched with one potential, a second search with twice the tries found a path more than 0.1 eV lower, or one with no barrier, in 16, where barriers averaged 0.9 eV. Three slower ones hadn't ended, and neither search can find a mechanism that wasn't among its routes.", "On our structures, mostly of non-metals, VASP's single points repeated 133 of r²SCAN+rVV10's barriers to 0.008 eV on average (1% of their mean size), and 159 reaction energies to 0.012 eV (1%). A finer k-mesh moved such values by under 0.01 eV on average (under 1%), and by 0.17 eV at most.", "Energies are electronic ones, extrapolated to no smearing, with no zero-point, thermal or entropy terms and no spin–orbit coupling. They hold for this slab and coverage, and the slab's size wasn't varied for this case."], "doubts": ["Some of these results are doubtful; see the notes after them."], "reacting_bonds": {"site_and_mechanism": "at an OH bonded to one Si, with that group's own hydrogen", "bonds_to_form": ["H99–C103", "Si102–O98"], "bonds_to_break": ["O98–H99", "Si102–C103"]}, "outcome": "One saddle was found on the path.", "values": [{"quantity": "barrier", "definition": "The energy of the saddle less that of the adsorbed complex. The path itself starts 0.57 eV above the latter, and no barrier between those two was calculated.", "eV": {"r²SCAN+rVV10": 1.8, "CCSD(T) on a cluster": 2.09, "HSE06-D3(BJ)": 1.93, "rev-vdW-DF2": 1.69, "RPBE": 1.55, "ωB97M-V": 2.0}, "agreement": "The slab's 4 methods with dispersion span 0.31 eV, or 17% of r²SCAN+rVV10's value.", "zero_point_term_to_add_eV": {"r²SCAN+rVV10": -0.07}}, {"quantity": "saddle's energy from the gas", "definition": "The energy of the saddle less that of the reactants apart. It's negative where the saddle lies below the gas's level.", "eV": {"r²SCAN+rVV10": 0.78, "CCSD(T) on a cluster": 1.04, "HSE06-D3(BJ)": 0.82, "rev-vdW-DF2": 0.73, "RPBE": 1.69, "ωB97M-V": 0.94}, "agreement": "The slab's 4 methods with dispersion agree on the sign, and span 0.21 eV, or 27% of r²SCAN+rVV10's value. RPBE, without dispersion, has the same sign as r²SCAN+rVV10."}, {"quantity": "reverse barrier", "definition": "The energy of the saddle less that of the path's end.", "eV": {"r²SCAN+rVV10": 2.68, "CCSD(T) on a cluster": 3.0, "HSE06-D3(BJ)": 2.73, "rev-vdW-DF2": 2.52, "RPBE": 2.66, "ωB97M-V": 2.87}, "agreement": "The slab's 4 methods with dispersion span 0.35 eV, or 13% of r²SCAN+rVV10's value.", "zero_point_term_to_add_eV": {"r²SCAN+rVV10": -0.06}}, {"quantity": "largest rise", "definition": "Each method's own largest rise from one state to a later one, between the reactants and the products, among the states that it calculated. In r²SCAN+rVV10 it's from the adsorbed complex to the saddle.", "eV": {"r²SCAN+rVV10": 1.8, "CCSD(T) on a cluster": 2.09, "HSE06-D3(BJ)": 1.93, "rev-vdW-DF2": 1.69, "RPBE": 1.69, "ωB97M-V": 2.0}, "agreement": "The slab's 4 methods with dispersion span 0.31 eV, or 17% of r²SCAN+rVV10's value.", "zero_point_term_to_add_eV": {"r²SCAN+rVV10": -0.07}}, {"quantity": "adsorption energy", "definition": "The energy of the adsorbed complex less that of the reactants apart. It's negative where the gas binds, before it reacts. Only places near the reacting sites were searched.", "eV": {"r²SCAN+rVV10": -1.02, "CCSD(T) on a cluster": -1.05, "HSE06-D3(BJ)": -1.11, "rev-vdW-DF2": -0.96, "RPBE": 0.14, "ωB97M-V": -1.05}, "agreement": "The slab's 4 methods with dispersion agree on the sign, and span 0.15 eV, or 15% of r²SCAN+rVV10's value. RPBE, without dispersion, has the opposite sign to r²SCAN+rVV10."}, {"quantity": "reaction energy", "definition": "The energy of the products apart less that of the reactants apart. It's negative where the step releases energy. The surface after was relaxed from this path's end, and may not be in its lowest form.", "eV": {"r²SCAN+rVV10": -1.64, "CCSD(T) on a cluster": -1.68, "HSE06-D3(BJ)": -1.63, "rev-vdW-DF2": -1.55, "RPBE": -1.19, "ωB97M-V": -1.65}, "agreement": "The slab's 4 methods with dispersion agree on the sign, and span 0.10 eV, or 6% of r²SCAN+rVV10's value. RPBE, without dispersion, has the same sign as r²SCAN+rVV10."}, {"quantity": "reaction energy to the lowest product found", "definition": "The same equation's energy, to the lowest product of a separate search over sites and conformers, which a learned potential proposed and DFT relaxed. No path to that product was calculated. This case's series take this value. Its route or site, before it relaxed: at an OH bonded to one Si, with that group's own hydrogen. In it O92 is bonded to Si71 and Si102; Si102 is bonded to O92, O116, C103 and C111.", "eV": {"r²SCAN+rVV10": -2.09, "HSE06-D3(BJ)": -2.1, "rev-vdW-DF2": -2.01, "RPBE": -1.39, "ωB97M-V": -2.07}, "agreement": "The slab's 4 methods with dispersion agree on the sign, and span 0.09 eV, or 4% of r²SCAN+rVV10's value. RPBE, without dispersion, has the same sign as r²SCAN+rVV10."}, {"quantity": "reaction energy before anything leaves", "definition": "The energy of the path's end less that of the reactants apart.", "eV": {"r²SCAN+rVV10": -1.89, "CCSD(T) on a cluster": -1.96, "HSE06-D3(BJ)": -1.91, "rev-vdW-DF2": -1.79, "RPBE": -0.97, "ωB97M-V": -1.93}, "agreement": "The slab's 4 methods with dispersion agree on the sign, and span 0.14 eV, or 7% of r²SCAN+rVV10's value. RPBE, without dispersion, has the same sign as r²SCAN+rVV10."}, {"quantity": "desorption energy of what leaves", "definition": "The energy of the products apart less that of the path's end. It includes the surface's relaxation afterwards, and no barrier to it was searched for.", "eV": {"r²SCAN+rVV10": 0.25, "CCSD(T) on a cluster": 0.28, "HSE06-D3(BJ)": 0.28, "rev-vdW-DF2": 0.24, "RPBE": -0.22, "ωB97M-V": 0.28}, "agreement": "The slab's 4 methods with dispersion agree on the sign, and span 0.04 eV, or 16% of r²SCAN+rVV10's value. RPBE, without dispersion, has the opposite sign to r²SCAN+rVV10.", "zero_point_term_to_add_eV": {"r²SCAN+rVV10": -0.04}}], "rate_constants": {"about": "log₁₀ of rates in s⁻¹ over one saddle at one site, by harmonic transition-state theory. Each takes its method's energies, and r²SCAN+rVV10's quantum vibrations of the atoms that the zero-point terms cover, with those under 50 cm⁻¹ raised to that. The spread is that of the methods with dispersion. It isn't the whole error, since tunnelling, other paths, anharmonic motion and the other atoms' entropy are left out. None is given where a barrier is too low for the theory, or from a molecule that the method binds by under 3kT. They haven't been checked against measurements, and aren't rates of growth or etching.", "tables": [{"of": "From the adsorbed complex over the saddle. The molecule can desorb instead, so this doesn't rank gases by how readily they react.", "rates": [{"celsius": 100, "log10_per_second": {"r²SCAN+rVV10": -11.3, "CCSD(T) on a cluster": -15.2, "HSE06-D3(BJ)": -13.0, "rev-vdW-DF2": -9.8, "RPBE": null, "ωB97M-V": -14.0}, "spread_in_decades": 5.4}, {"celsius": 200, "log10_per_second": {"r²SCAN+rVV10": -6.4, "CCSD(T) on a cluster": -9.5, "HSE06-D3(BJ)": -7.7, "rev-vdW-DF2": -5.2, "RPBE": null, "ωB97M-V": -8.5}, "spread_in_decades": 4.3}, {"celsius": 300, "log10_per_second": {"r²SCAN+rVV10": -3.2, "CCSD(T) on a cluster": -5.7, "HSE06-D3(BJ)": -4.3, "rev-vdW-DF2": -2.2, "RPBE": null, "ωB97M-V": -4.9}, "spread_in_decades": 3.5}, {"celsius": 400, "log10_per_second": {"r²SCAN+rVV10": -0.9, "CCSD(T) on a cluster": -3.1, "HSE06-D3(BJ)": -1.9, "rev-vdW-DF2": -0.1, "RPBE": null, "ωB97M-V": -2.4}, "spread_in_decades": 3.0}]}, {"of": "Backwards from the path's end over the saddle. The molecule can desorb instead, so this doesn't rank gases by how readily they react.", "rates": [{"celsius": 100, "log10_per_second": {"r²SCAN+rVV10": -24.1, "CCSD(T) on a cluster": -28.5, "HSE06-D3(BJ)": -24.9, "rev-vdW-DF2": -22.1, "RPBE": null, "ωB97M-V": -26.8}, "spread_in_decades": 6.4}, {"celsius": 200, "log10_per_second": {"r²SCAN+rVV10": -16.8, "CCSD(T) on a cluster": -20.2, "HSE06-D3(BJ)": -17.4, "rev-vdW-DF2": -15.2, "RPBE": null, "ωB97M-V": -18.9}, "spread_in_decades": 5.0}, {"celsius": 300, "log10_per_second": {"r²SCAN+rVV10": -12.0, "CCSD(T) on a cluster": -14.8, "HSE06-D3(BJ)": -12.5, "rev-vdW-DF2": -10.6, "RPBE": null, "ωB97M-V": -13.7}, "spread_in_decades": 4.2}, {"celsius": 400, "log10_per_second": {"r²SCAN+rVV10": -8.6, "CCSD(T) on a cluster": -11.1, "HSE06-D3(BJ)": -9.0, "rev-vdW-DF2": -7.5, "RPBE": null, "ωB97M-V": -10.1}, "spread_in_decades": 3.6}]}]}, "notes": ["The search met a form of the surface 0.02 eV below the one that it began from, and energies count from the lower. A state that doesn't share that form may be too high by about as much."], "states": {"about": "All of these are r²SCAN+rVV10's, unless a key names another method. An atom's number is its place in the cell, and a bonded neighbour is any atom within about 1.3 times the sum of the covalent radii, which at a saddle can be a mere contact. Energies count from the surface before the step, with any arriving gas far away. An imaginary wavenumber is from DFT's curvature along a direction that the optimiser's model gave, so its size is a lower limit. Stiff vibrations are the harmonic ones above 1300 cm⁻¹, of the atoms around the reacting bonds alone. A slab's gap and edges are those of the whole thin slab at its k-points, surface states and underside included, so they aren't the material's own. Where a molecule has no bound empty level, its LUMO is a state of its box. The dipole is the whole cell's, and is positive where its positive end is on top.", "in_order": [{"state": "the surface before the step", "is": "a minimum", "lengths_Å": {"O98–H99": 0.96}, "stiff_vibrations_per_cm": [3878], "bonded_neighbours_Å": {"O98": "H99 0.96, Si74 1.63", "H99": "O98 0.96"}, "bader_charges_e": {"O98": -1.43, "H99": 0.62}, "gap_eV": {"r²SCAN+rVV10": 6.18, "HSE06-D3(BJ)": 7.31}, "band_edges_from_the_vacuum_eV": {"r²SCAN+rVV10": {"highest_filled": -7.92, "lowest_empty": -1.74}, "HSE06-D3(BJ)": {"highest_filled": -8.86, "lowest_empty": -1.55}}, "dipole_e_Å": -0.35}, {"state": "the arriving gas", "is": "a molecule of SiC₄H₁₂O", "lengths_Å": {"Si102–C103": 1.86}, "bonded_neighbours_Å": {"Si102": "O116 1.65, C103 1.86, C107 1.87, C111 1.87", "C103": "H106 1.09, H105 1.09, H104 1.09, Si102 1.86"}, "bader_charges_e": {"Si102": 3.05, "C103": -0.74}, "homo_lumo_gap_eV": {"r²SCAN+rVV10": 6.26, "HSE06-D3(BJ)": 6.7}}, {"state": "the adsorbed complex", "is": "a minimum off the path, the lowest that was found with the gas whole, which may lie at another site", "energy_eV": -1.02, "lengths_Å": {"Si102–C103": 1.86, "O116–H101": 1.72, "C115–H101": 2.44}, "bonded_neighbours_Å": {"H101": "O100 0.99", "Si102": "O116 1.69, C111 1.86, C103 1.86, C107 1.86", "C103": "H104 1.09, H105 1.09, H106 1.09, Si102 1.86", "C115": "H119 1.09, H117 1.09, H118 1.09, O116 1.43", "O116": "C115 1.43, Si102 1.69"}, "bader_charges_e": {"H101": 0.65, "Si102": 3.03, "C103": -0.76, "C115": 0.52, "O116": -1.4, "sum over the atoms from the gas": 0.05}, "gap_eV": {"r²SCAN+rVV10": 5.21, "HSE06-D3(BJ)": 6.14}, "dipole_e_Å": -0.43}, {"state": "the path's start", "is": "a minimum", "energy_eV": -0.45, "lengths_Å": {"H99–C103": 3.45, "Si102–O98": 3.53, "O98–H99": 0.96, "Si102–C103": 1.87}}, {"state": "the saddle", "is": "a saddle", "energy_eV": 0.78, "lengths_Å": {"H99–C103": 1.22, "Si102–O98": 2.95, "O98–H99": 1.55, "Si102–C103": 2.09}, "angles_deg": {"O98–H99–C103": 167, "Si102–C103–H99": 67, "H99–O98–Si102": 37, "C103–Si102–O98": 63}, "imaginary_wavenumber_per_cm": 282, "bonded_neighbours_Å": {"O98": "Si74 1.58", "H99": "C103 1.22", "Si102": "O116 1.62, C107 1.83, C111 1.84, C103 2.09", "C103": "H105 1.09, H106 1.09, H104 1.10, H99 1.22, Si102 2.09"}, "bader_charges_e": {"O98": -1.53, "H99": 0.32, "Si102": 3.02, "C103": -0.64}, "gap_eV": {"r²SCAN+rVV10": 5.74, "HSE06-D3(BJ)": 6.77}, "dipole_e_Å": -0.14}, {"state": "the path's end", "is": "a minimum", "energy_eV": -1.89, "lengths_Å": {"H99–C103": 1.09, "Si102–O98": 1.68, "O98–H99": 2.84, "Si102–C103": 4.47}, "bonded_neighbours_Å": {"O98": "Si74 1.61, Si102 1.68", "H99": "C103 1.09", "Si102": "O116 1.63, O98 1.68, C107 1.84, C111 1.85", "C103": "H104 1.09, H105 1.09, H99 1.09, H106 1.09"}, "bader_charges_e": {"O98": -1.67, "H99": -0.01, "Si102": 3.14, "C103": 0.01}, "gap_eV": {"r²SCAN+rVV10": 5.42, "HSE06-D3(BJ)": 6.44}, "dipole_e_Å": -0.33}, {"state": "the surface after the step", "is": "a minimum", "lengths_Å": {"Si102–O98": 1.68}, "bonded_neighbours_Å": {"O98": "Si74 1.61, Si102 1.68", "Si102": "O116 1.63, O98 1.68, C107 1.84, C111 1.85"}, "bader_charges_e": {"O98": -1.67, "Si102": 3.14}, "gap_eV": {"r²SCAN+rVV10": 5.41, "HSE06-D3(BJ)": 6.41}, "band_edges_from_the_vacuum_eV": {"r²SCAN+rVV10": {"highest_filled": -7.13, "lowest_empty": -1.72}, "HSE06-D3(BJ)": {"highest_filled": -7.93, "lowest_empty": -1.52}}, "dipole_e_Å": -0.33}, {"state": "the leaving gas", "is": "a molecule of CH₄", "lengths_Å": {"H99–C103": 1.09}, "bonded_neighbours_Å": {"H99": "C103 1.09", "C103": "H105 1.09, H104 1.09, H99 1.09, H106 1.09"}, "bader_charges_e": {"H99": -0.01, "C103": 0.02}, "homo_lumo_gap_eV": {"r²SCAN+rVV10": 9.74, "HSE06-D3(BJ)": 10.18}}]}, "structures": {"about": "Positions in Å of the reacting groups and the atoms that hold them, with the vacuum along +z. The slab is periodic in its plane, so two bonded atoms may be printed a cell apart. The minima and saddles are r²SCAN+rVV10's.", "the path's start": "Si74 7.42 1.82 14.84; O98 7.33 2.78 16.15; H99 6.57 2.66 16.73; Si102 4.45 4.68 16.94; C103 4.62 5.01 15.10; H104 5.52 4.54 14.68; H105 4.68 6.08 14.91; H106 3.77 4.61 14.55; C107 5.90 5.28 17.94; H108 5.62 5.26 19.00; H109 6.82 4.71 17.82; H110 6.13 6.32 17.67; C111 4.11 2.85 17.20; H112 4.72 2.15 16.61; H113 3.08 2.64 16.90; H114 4.20 2.56 18.25; C115 1.86 5.37 17.08; O116 3.18 5.53 17.56; H117 1.83 5.33 15.98; H118 1.26 6.21 17.41; H119 1.40 4.45 17.46", "the saddle": "Si74 7.34 1.95 14.87; O98 7.14 3.02 16.01; H99 5.91 3.89 15.66; Si102 4.75 4.29 17.19; C103 5.07 4.61 15.14; H104 5.64 4.42 14.22; H105 5.12 5.69 15.29; H106 4.07 4.25 14.91; C107 6.13 5.02 18.14; H108 5.78 5.26 19.14; H109 6.97 4.33 18.20; H110 6.47 5.95 17.67; C111 4.31 2.52 17.39; H112 5.19 1.89 17.34; H113 3.60 2.17 16.63; H114 3.83 2.38 18.37; C115 2.17 5.11 16.82; O116 3.48 5.28 17.35; H117 2.16 5.32 15.75; H118 1.50 5.82 17.31; H119 1.79 4.10 16.99", "the path's end": "Si74 7.40 1.84 14.84; O98 7.23 2.79 16.14; H99 5.23 4.59 15.25; Si102 6.62 2.60 17.69; C103 4.69 4.84 14.33; H104 5.39 5.14 13.56; H105 4.00 5.65 14.53; H106 4.14 3.96 13.99; C107 7.38 3.94 18.70; H108 7.01 3.90 19.73; H109 8.47 3.85 18.72; H110 7.12 4.92 18.29; C111 7.03 0.87 18.23; H112 8.09 0.66 18.10; H113 6.47 0.12 17.66; H114 6.79 0.73 19.29; C115 4.04 2.10 16.99; O116 5.02 2.88 17.66; H117 4.13 2.21 15.90; H118 3.06 2.45 17.30; H119 4.13 1.04 17.24"}, "notes_on_the_results": {"doubts": ["The path's start lies 0.57 eV above the adsorbed complex. No path up to it was converged, so a higher saddle may lie there. Or a much easier way may start from that complex."]}, "run_times": ["search for the step's paths with the learned potential PET-MAD and D3(BJ) (119 atoms): 3,489 s on 16 vCPUs (Intel Xeon).", "first guesses at the step's saddles with the learned potential PET-MAD and D3(BJ) (119 atoms): 540 s on 16 vCPUs (AMD EPYC).", "searches for saddles and their ends with a learned potential, and not DFT, 3 runs (119 atoms): 52 to 364 s each on one shared H100.", "turning groups about their bonds, with no energies: 2 s on 4 vCPUs (Intel Xeon).", "relaxations with a learned potential, and not DFT, 2 runs (114 to 119 atoms): 59 to 63 s each on one shared H100.", "checks of the proposed structures with the learned potential PET-MAD and D3(BJ), 2 runs (119 atoms): 88 to 250 s each on 8 vCPUs (AMD EPYC, Intel Xeon).", "r²SCAN+rVV10 relaxation in our DFT code, with the learned potential PET-MAD choosing the steps, 11 runs (101 to 119 atoms): 30 to 136 s each on 16 vCPUs (AMD EPYC, Intel Xeon).", "r²SCAN+rVV10 single point in our DFT code, with a search for lower electronic states, 14 runs (101 to 119 atoms): 40 to 275 s each on 16 vCPUs (AMD EPYC, AMD EPYC 9755, Intel Xeon).", "r²SCAN+rVV10 relaxation of a molecule in our DFT code, with the learned potential PET-MAD choosing the steps, 3 runs (5 to 18 atoms): 16 to 140 s each on 8 vCPUs (AMD EPYC, Intel Xeon).", "r²SCAN+rVV10 single point of a molecule in our DFT code, with a search for lower electronic states, 3 runs (5 to 18 atoms): 15 to 55 s each on 8 vCPUs (AMD EPYC).", "r²SCAN+rVV10 search for saddles and their ends in our DFT code, with the learned potential PET-MAD choosing the steps (119 atoms): 1,618 s on 16 vCPUs (AMD EPYC).", "search for the lowest product with the learned potential PET-MAD and D3(BJ) (119 atoms): 709 s on 16 vCPUs (AMD EPYC).", "rev-vdW-DF2 single point in our DFT code, with a search for lower electronic states, 2 runs (101 to 114 atoms): 63 to 85 s each on 16 vCPUs (AMD EPYC 9755, Intel Xeon 6975P-C).", "RPBE single point in our DFT code, with a search for lower electronic states, 2 runs (101 to 114 atoms): 45 to 90 s each on 16 vCPUs (AMD EPYC 9755, Intel Xeon).", "HSE06-D3(BJ) single point in our DFT code, with a search for lower electronic states, 2 runs (101 to 114 atoms): 164 to 290 s each on 16 vCPUs (AMD EPYC, Intel Xeon).", "ωB97M-V single point in our DFT code, with a search for lower electronic states, 2 runs (101 to 114 atoms): 347 to 925 s each on 16 vCPUs (AMD EPYC, Intel Xeon).", "rev-vdW-DF2 single point of a molecule in our DFT code, with a search for lower electronic states, 2 runs (5 to 18 atoms): 13 to 39 s each on 8 vCPUs (AMD EPYC).", "RPBE single point of a molecule in our DFT code, with a search for lower electronic states, 2 runs (5 to 18 atoms): 7 to 22 s each on 8 vCPUs (AMD EPYC).", "HSE06-D3(BJ) single point of a molecule in our DFT code, with a search for lower electronic states, 2 runs (5 to 18 atoms): 13 to 59 s each on 8 vCPUs (AMD EPYC).", "ωB97M-V single point of a molecule in our DFT code, with a search for lower electronic states, 2 runs (5 to 18 atoms): 31 to 114 s each on 8 vCPUs (AMD EPYC).", "rev-vdW-DF2 single points on 4 structures in our DFT code, with a search for lower electronic states (119 atoms): 156 s on 16 vCPUs (AMD EPYC).", "RPBE single points on 4 structures in our DFT code, with a search for lower electronic states (119 atoms): 125 s on 16 vCPUs (AMD EPYC).", "HSE06-D3(BJ) single points on 4 structures in our DFT code, with a search for lower electronic states (119 atoms): 1,373 s on 16 vCPUs (Intel Xeon 6975P-C).", "ωB97M-V single points on 4 structures in our DFT code, with a search for lower electronic states (119 atoms): 2,784 s on 16 vCPUs (Intel Xeon).", "r²SCAN+rVV10 force constants by finite differences in our DFT code, 5 runs (101 to 119 atoms): 154 to 1,833 s each on 16 vCPUs (AMD EPYC, Intel Xeon, Intel Xeon 6975P-C).", "r²SCAN+rVV10 force constants by finite differences in our DFT code, 2 runs (5 to 18 atoms): 55 to 468 s each on 8 vCPUs (AMD EPYC).", "single points of a molecule or a capped cluster in HSE06-D3(BJ), ωB97M-V, r²SCAN+rVV10, in a triple-zeta basis, in our DFT code, 7 runs (5 to 24 atoms): 7 to 32 s each on 8 vCPUs (AMD EPYC, AMD EPYC 9755).", "CCSD(T) of a molecule or a capped cluster in a triple-zeta basis, with MP2 in a quadruple-zeta one, in our DFT code, 2 runs (5 to 6 atoms): 7 to 13 s each on 8 vCPUs (AMD EPYC, AMD EPYC 9755).", "CCSD(T) of a molecule or a capped cluster in a triple-zeta basis, with MP2 in a quadruple-zeta one, in our DFT code, 5 runs (18 to 24 atoms): 47 to 248 s each on 16 vCPUs (AMD EPYC, AMD EPYC 9755)."]}